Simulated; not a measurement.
{"formula": "Hg", "space_group": "P6/mmm", "property": "Bader charges", "method": {"name": "r²SCAN, with Bader's analysis of the density", "program": "our DFT code", "known_error": "In our tests on over 100 crystals, our DFT code's and VASP's mean charges of an element differed by 0.01 e in the median, and by about 0.3 e at most, in perchlorates, where our DFT code's match a calculation with all the electrons."}, "notes": ["A Bader charge is not an oxidation state: in a salt it's usually smaller, and in an alloy it also counts how the atoms share the space.", "Our own script averages the atoms' charges, and gives any maximum of the density on a bond between two like atoms of a non-metal or metalloid to those atoms.", "Electrons between the atoms, as in an electride, count as an atom's unless the density has a maximum there.", "The values leave out spin–orbit coupling."], "values": {"mean_charges_e": {"Hg": 0.0}, "mean_basin_volumes_Å3": {"Hg": 27.1}}, "structure": {"cell": {"a": 5.439, "c": 3.169}, "sites": [["Hg", "1a", 0, 0, 0], ["Hg", "2d", "1/3", "2/3", 0.5]], "relaxed_in": "r²SCAN", "starting_structure": "a calculated one from the Materials Project"}, "ground_state": {"method": "r²SCAN", "program": "our DFT code", "energy_above_hull_meV_per_atom": 0, "magnetic_order": "none"}, "run_times": {"this_property": ["Our DFT code, r²SCAN single point with Bader charges (3 atoms, 3,024 k-points): 10 s on 4 vCPUs (AMD EPYC)."]}}